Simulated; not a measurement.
{"formula": "ErCrO3", "space_group": "Pnma", "property": "altermagnetism and spin splitting", "method": {"name": "r²SCAN+U (U = 1 eV on Cr)", "program": "our DFT code", "known_error": "Its classing of a given order agreed with a second analysis for all 137 antiferromagnets in our tests, and r²SCAN overstated the largest splitting by 40% in the one metal that we set against photoemission (Yang et al., arXiv:2405.12575)."}, "notes": ["A mean splitting is over a k-mesh with points where symmetry allows no splitting, which in our tests made it typically 5% too low, and can hide most of a small one.", "The class leaves out the moments of the 4f electrons that are held in the core, and so holds only while those have no order of their own.", "The remaining notes are on the crystal's structure and ground state.", "Er is calculated as trivalent, with its 4f electrons held in the core, so their moment and levels are left out. Its PAW file is pslibrary's, regenerated with an added f projector that was set by agreement with VASP.", "In our tests on oxides, the gap in r²SCAN with a U missed measured ones by 0.5 eV on average, and was about as often too wide as too narrow.", "r²SCAN+U can choose the wrong magnetic order, or give one to a crystal that really has none."], "caution": "The crystal's structure or ground state is in some doubt; see the notes after the results.", "values": {"is_altermagnet_without_4f_moments": true, "largest_spin_moment_within_a_sphere_without_4f_moments_μB": 2.37, "wave_type": "d", "mean_splitting_in_the_top_1_eV_of_filled_states_eV": 0.021, "mean_splitting_in_the_bottom_1_eV_of_empty_states_eV": 0.015, "largest_splitting_in_those_filled_states_eV": 0.121, "is_clearly_below_other_sorts_of_order": true, "best_other_order_less_best_altermagnet_meV_per_magnetic_atom": 2.2}, "structure": {"cell": {"a": 5.515, "b": 7.496, "c": 5.191}, "sites": [["Er", "4c", 0.0709, 0.25, 0.4799], ["Cr", "4a", 0, 0, 0], ["O", "4c", 0.4602, 0.25, 0.6134], ["O", "8d", 0.1964, 0.5574, 0.6908]], "relaxed_in": "r²SCAN+U (U = 1 eV on Cr)", "starting_structure": "a measured one from the Crystallography Open Database"}, "ground_state": {"method": "r²SCAN+U", "program": "our DFT code", "energy_above_hull_meV_per_atom": 0, "magnetic_order_without_4f_moments": "antiferromagnetic"}, "notes_on_the_results": {"notes": ["In the calculated order, spins are opposed in all of the Cr–Cr pairs at 3.75 Å and in all at 3.79 Å. The real crystal's pattern can be another.", "It is an altermagnet, of d-wave type. No translation or inversion takes one spin's atoms to the other's, but a twofold screw rotation does. So the two spins' bands are split, with a sign that changes across two surfaces through Γ. Of the orders that were searched, the best that isn't an altermagnet lies 2.2 meV per Cr higher. That compares the best order of each sort on the structure and k-points of the search's rougher runs, and so leaves out what each gains by relaxing. An order that alternates from cell to cell is no altermagnet. For each of the 7 distinct ways to double the cell, the one that is most like this order was also run, with no atom moved from this order's own relaxed structure. The lowest of those, which alternates across the (010) planes, lies 2.6 meV per Cr higher. The energy that is given for the best other order counts the lowest of the doubled cells too.", "The splittings leave out spin–orbit coupling, and are between each band and the same band of the other spin at its k-point. The largest splitting found in the top 1 eV of the filled states is 0.12 eV, between −0.53 and −0.41 eV from the valence top, at a point near k = (0.2, 0.25, 0.33). Bands are paired in order of energy, which understates a splitting where they cross. Here k is in the reciprocal axes of the conventional cell.", "The remaining notes are on the crystal's structure and ground state.", "Learned potentials relaxed some other structures of this formula and put them higher, and DFT didn't calculate them, so one may still be lower."]}, "run_times": {"this_property": ["Our DFT code, r²SCAN+U single point, 8 runs (spin-polarised): from 18 s (20 atoms, 128 k-points) to 96 s (40 atoms, 4×4×4 k-mesh) on 16 vCPUs (AMD EPYC), summing to 7.2 min."]}}